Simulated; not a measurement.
{"formula": "BaZn2O3", "space_group": "Immm", "property": "point defect", "of": {"defect": "Tm on Ba's site"}, "method": {"name": "r²SCAN supercell at one k-point, searched from several starting structures in PBEsol, corrected for its size, and set against HSE06's band edges, with the 4f electrons of Tm held in the core, as many as Tm³⁺ has", "program": "VASP 6.6.1, with our DFT code for the band edges and the permittivity, and pydefect 0.10.1 for the correction", "known_error": "This sort of defect wasn't checked systematically, but donors' levels deeper than 0.1 eV were 0.4 eV from measured ones on average, and anion vacancies' 0.6 eV; any level at which the 4f shell of Tm gains or loses an electron is missing, and so is any charge that needs one; formation energies were 0.5 eV off for Schottky and Frenkel pairs, nearly all in halides, and a like calculation of neutral oxygen vacancies was 0.8 eV off."}, "notes": ["Charges from +1 to −1 were calculated, in a supercell of 54 atoms whose images lie 9.9 Å apart. There, at one mean-value k-point, away from Γ, VASP relaxed eleven defect structures with PBEsol, and then, with r²SCAN, the best at each charge that the defect held. A relaxation stops, often at its first step in the second functional, once it is predicted to gain under 4 meV more in the first or 8 meV in the second, and that gain is counted. One that runs out of steps may have up to 50 meV left. The size correction (after Kumagai and Oba) uses a static permittivity of 16 to 39 by axis.", "The remaining notes are on the crystal's structure and ground state.", "The gap of an oxide of Zn, Cd, In or tetravalent Sn in r²SCAN is often half the real one."], "caution": "Some of these results are doubtful; see the notes after them.", "structure": {"cell": {"a": 3.531, "b": 4.31, "c": 10.47}, "sites": [["Ba", "2a", 0, 0, 0], ["Zn", "4i", 0, 0, 0.3111], ["O", "2c", 0.5, 0.5, 0], ["O", "4j", 0.5, 0, 0.2146]], "relaxed_in": "r²SCAN", "starting_structure": "a calculated one from the Alexandria database"}, "values": {"host_band_gap_eV": 3.15, "stable_charges": [1, 0], "transition_levels": [{"charges": "+1/0", "above_valence_band_eV": 3.14, "below_conduction_band_eV": 0.01, "kind": "shallow donor"}], "formation_energy_with_fermi_level_at_valence_band_top_eV": {"+1": -0.14, "0": 3.0, "-1": 6.72}, "formation_energy_with_fermi_level_in_mid_gap_eV": 1.44, "growth_for_these_energies": {"favours_the_defect": "most", "chemical_potentials_from_elements_at_0_K_eV": {"Tm": -5.22, "Ba": -2.54}, "in_equilibrium_with": ["the phases into which the crystal would decompose, in its place", "solid ZnO from the Materials Project", "solid BaZnO₂ from the Materials Project", "solid BaZn₁₃ from the Materials Project", "solid Ba₅Tm₈Zn₄O₂₁ from the Materials Project"]}}, "ground_state": {"method": "r²SCAN", "program": "our DFT code", "energy_above_hull_meV_per_atom": 23, "magnetic_order": "none"}, "notes_on_the_results": {"notes": ["Aligned by the mean electrostatic potential, HSE06's valence-band top lies 0.84 eV below r²SCAN's, and its conduction-band bottom 0.24 eV above r²SCAN's, whose gap is 2.07 eV with the supercell's settings. Unless it is said below, a deep level stays put while those edges move, so its depth changes by that edge's shift.", "The level (+1/0) is shallow: no deeper state of its electron was found by a search that began in PBEsol, and a hydrogen-like model with a calculated band mass of 0.32 free-electron masses binds it by under 0.01 eV. No negative state was found to be stable in the gap (though the crossing (+1/−1) lies only 0.28 eV inside the conduction band).", "At a charge of +1, it has 6 O at 2.31 to 2.41 Å and 1 Zn at 2.96 Å, where Ba had 8 O at 2.79 to 2.86 Å and 2 Zn at 3.26 Å (of which 1 Zn is now 3.58 Å away and 2 O are now 3.25 Å away), and lies 0.4 Å off the site.", "At a charge of −1 it or the atoms near it can rearrange, but the best such structure that was found misses being stable by 0.56 eV where it comes nearest: it has 5 O at 2.05 to 2.33 Å and 1 Zn at 3.37 Å, where Ba had 8 O at 2.79 to 2.86 Å and 2 Zn at 3.26 Å (of which 1 Zn is now 3.47 Å away and 3 O are now 3.37 to 3.48 Å away), and lies 0.6 Å off the site, and one O atom has moved 1.2 Å towards the defect's site.", "These energies put the crystal 23 meV per atom above its competing phases of other formulas, which is within the functional's error, so it is taken as level with them, which narrows the chemical potentials' range or fixes them.", "The 4f electrons of Tm are held in the core, so any band edge, level or trapping that they would bring is left out. At a charge of −1 the extra electrons spread widely from each of the search's usual starting structures that settled in PBEsol, whose conduction band lies too low. So four distorted starting structures were relaxed again at a k-point where that band lies 0.47 eV higher. The lowest structure that kept those electrons localised was relaxed in r²SCAN at the usual k-point, and kept them there too.", "O₂ is taken as no richer than at 1000 K and 1 bar, and all else is at 0 K. With the Fermi level less than 0.14 eV above the valence-band top its energy is below zero, so it would form until it had pushed the Fermi level back.", "Only the nearest neighbours are listed, so longer bonds may be left out. HSE06 often makes so wide a gap too narrow, by a few tenths of an eV or, in the widest, by over 2 eV, so levels may lie further from one edge or both than is given, and one just inside the true gap may be missed. The edges' error also passes into the formation energies of charged states, and of those with a shallow or localised carrier."]}, "run_times": {"this_property": ["Our DFT code, r²SCAN single point (6 atoms, 128 k-points): 3 s on 4 vCPUs (AMD EPYC 9R14).", "Our DFT code, HSE06 single point (6 atoms, 128 k-points): 16 s on 16 vCPUs (AMD EPYC).", "Our DFT code, r²SCAN single point with band energies (6 atoms, 243 k-points, bands at 4 k-points): 7 s on 4 vCPUs (Intel Xeon).", "Our DFT code, r²SCAN DFPT Γ-point phonons, permittivity and Born charges with their ground state (6 atoms, 200 k-points, further k-points of its own for the field's response): 15 s on 16 vCPUs (AMD EPYC).", "pydefect, finite-size charge corrections, 11 runs: 2 to 3 s each on 4 vCPUs (AMD EPYC), summing to 23 s.", "Its runs, timed or not, include those on the perfect crystal, and any on an element, but not those behind its hull of competing phases."]}}